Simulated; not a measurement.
{"property": "XPS core-level shifts at a defect", "host": "cubic BN", "formula": "BN", "space_group": "F-43m", "defect": "Si on a site of B next to a vacancy of B", "symbol": "Si_B–v_B(-2)", "charge": -2, "series": ["Core-level shifts of Si in cubic BN", "Core-level shifts of the host's atoms around a guest on a site of B next to a vacancy of B in cubic BN"], "method": "Every value is calculated by DFT, and not measured, in the plane-wave PAW program VASP 6.6.1. The cell has 216 sites, on a lattice from r²SCAN in our DFT code, with one mean-value k-point, a cutoff of 410 eV and the PAW files B_GW, N and Si_GW. The start is the lowest state of this charge in an earlier search of many sites, shapes and spins, in r²SCAN and HSE06. Its relaxation is in the meta-GGA r²SCAN, as a closed shell. That state's bonds, charges and core levels are used to choose at most three atoms, within 5.5 Å of the defect. On that structure, r²SCAN, the screened hybrid HSE06 and the GGA PBEsol give each one's binding energy as the difference of two total energies (ΔSCF), without and with a whole core hole. Its electron leaves the cell, the valence electrons relax, and the atoms and the other core electrons are held. The hole has no spin, and there is no spin–orbit coupling. Such an energy holds a constant of the PAW file, so only its shift is given, from a reference in the same supercell. Our own code aligns each cell with the perfect one by its far atoms' core levels, and takes out the potential of a charged defect's images, as Kumagai and Oba's point charges (Phys. Rev. B 89, 195205) in the crystal's calculated static permittivity. Bader charges are from critic2, with the smooth valence density summed in the whole density's basins, so they can differ from all-electron ones. The warm-ups start from neutral atoms' density, which in a charged cell draws a harmless warning from VASP's mixer (BRMIX).", "definitions": "A positive shift is to a higher binding energy. It's that between two peaks of one sample, with one Fermi level, in the limit of few defects. A defect that moves the Fermi level also moves all the peaks together, which isn't counted. A charged defect's own potential is counted, with no screening by free carriers or by a nearby defect of the other sign. The initial-state part is from the Kohn–Sham core level in the ground state, and the screening part is the rest, which is negative where the electrons screen the hole better than at the reference. The final state is the one that an SCF with a closed shell reached, and there are no satellites, widths or intensities. Few atoms lie beside a dilute defect, so a shift doesn't show that its peak could be seen. A small v is a vacancy.", "lab_check": "This method missed its lab check, whose mark was a mean miss of 25%. On 36 shifts of a host's atom with one or two known bonds changed, r²SCAN's mean miss was 0.63 eV, or 56% of the measured shifts' mean size (59% in HSE06 and 52% in PBEsol). Of the 34 that were measured at 0.3 eV or more, it gave 33 the right sign and 1 almost no shift, but it gave the smaller shift of Si–H in silicon the wrong sign. All are lines of O, C, Si, Ge or As, so no metal's line was checked, and none was measured at a lone defect in a bulk crystal. They are of the same bond at a surface, at an interface or in a film, where its strain, screening and charge differ. Our shift was too large in 13 of the 14 where our defect was charged (mostly O–H), and too small in 15 of the 22 where it was neutral. On 6 shifts between two forms of a guest, mostly in heavily doped or implanted samples, r²SCAN's mean miss was 2.55 eV (89%), with every sign right. Most of that miss is from two shifts in SiO₂ between forms of opposite charge, which it made about 2.5 times too large.", "known_error": "In our tests in r²SCAN, a cell about twice as large moved 35 shifts at 16 charged defects by a mean 0.02 eV (1.5% of their mean size) and at most 0.08, and 12 shifts at 6 neutral ones by a mean 0.04 eV (6%) and at most 0.15, at a deep defect in silicon. A cutoff of 600 eV with harder PAW files for the light elements moved 20 shifts by a mean 0.01 eV (0.7%). Like atoms' core levels in the perfect cells differ by up to 0.04 eV, and mostly by under 0.01, so a shift of under 0.1 eV means little. Searching 61 defects again, with three times the random moves, found a lower state at 7 of their 183 stable charges (4%).", "notes": ["In our tests on a few gas molecules, the frozen core of this PAW file for Si made Si 2p shifts about 10% larger than all-electron ΔSCF's in PySCF with bonds to F or Cl, and about 20% with bonds to O."], "lines": [{"line": "Si 2p", "atom": "Si1", "which": "the defect's own Si", "neighbours_in_r²SCAN": "4 N at 1.61 to 1.74 Å", "Bader_charge_in_r²SCAN_e": 3.07, "against": "the line of Si_B(+1) in the same crystal", "shift_eV": {"r²SCAN": -2.41, "HSE06": -2.42, "PBEsol": -2.4}, "agreement_between_methods": "The three methods agree on the sign. They span 0.02 eV, or 1% of their mean size.", "parts_in_r²SCAN_eV": {"initial_state": -2.4, "screening": -0.01}, "alignment_and_images_included_in_r²SCAN_eV": -1.61, "reference_sites_in_r²SCAN": [{"neighbours": "4 N at 1.68 Å", "Bader_charge_e": 3.08}]}, {"line": "N 1s", "atom": "N2", "which": "the N whose bonds the defect changes most, or one of several such, which is on or near a site of its own, 1.6 Å from the nearest part of the defect", "neighbours_in_r²SCAN": "2 B at 1.46 Å and 1 Si at 1.61 Å", "Bader_charge_in_r²SCAN_e": -2.24, "against": "the line of N in the perfect crystal", "shift_eV": {"r²SCAN": -3.11, "HSE06": -3.18, "PBEsol": -3.09}, "agreement_between_methods": "The three methods agree on the sign. They span 0.09 eV, or 3% of their mean size.", "parts_in_r²SCAN_eV": {"initial_state": -3.32, "screening": 0.21}, "alignment_and_images_included_in_r²SCAN_eV": -0.99, "reference_sites_in_r²SCAN": [{"neighbours": "4 B at 1.56 Å", "Bader_charge_e": -2.19}]}, {"line": "N 1s", "atom": "N5", "which": "of the N at and around the defect, the one with the largest initial-state shift, which is on or near a site of its own, 1.7 Å from the nearest part of the defect", "neighbours_in_r²SCAN": "3 B at 1.46 Å", "Bader_charge_in_r²SCAN_e": -2.2, "against": "the line of N in the perfect crystal", "shift_eV": {"r²SCAN": -3.72, "HSE06": -3.82, "PBEsol": -3.69}, "agreement_between_methods": "The three methods agree on the sign. They span 0.13 eV, or 3% of their mean size.", "parts_in_r²SCAN_eV": {"initial_state": -3.93, "screening": 0.21}, "alignment_and_images_included_in_r²SCAN_eV": -0.95, "reference_sites_in_r²SCAN": [{"neighbours": "4 B at 1.56 Å", "Bader_charge_e": -2.19}]}], "structure_in_r²SCAN": {"shape": "One Si lies on a 4-fold site of B, with 4 N at 1.61 to 1.74 Å. A 4-fold site of B is empty, 2.44 Å from the Si.", "largest_force_eV_per_Å": 0.02, "nearest_and_most_shifted_atoms": {"columns": "atom, x, y and z (Å from the defect's middle), Bader charge (e), and initial-state shift (eV; B 1s, N 1s and Si 2p) from its own site in the perfect crystal, or for one of the defect's own atoms from its reference", "rows": ["Si1 -0.006 0.862 -0.862 +3.07 -2.40", "N2 -1.088 0.023 -0.024 -2.24 -3.32", "N3 0.977 1.912 0.031 -2.26 -0.90", "N4 0.977 -0.031 -1.912 -2.26 -0.90", "N5 -0.982 -1.842 1.842 -2.20 -3.93", "N6 0.994 0.128 1.838 -2.20 -3.74", "N7 0.994 -1.838 -0.128 -2.20 -3.74", "N8 -0.939 1.901 -1.901 -2.25 -0.79", "B9 -0.033 -2.628 2.628 +2.20 -1.81", "B10 1.777 -0.829 2.632 +2.20 -1.74", "B11 1.777 -2.632 0.829 +2.20 -1.74", "B12 0.044 0.909 2.638 +2.20 -1.69", "B13 0.043 -2.638 -0.909 +2.20 -1.69", "B14 -1.770 -0.903 2.638 +2.20 -1.78", "B15 -1.770 -2.639 0.902 +2.20 -1.78", "B16 -1.830 0.909 0.877 +2.21 -1.46"]}, "references": {"Si_B(+1)": "One Si lies on a 4-fold site of B, with 4 N at 1.68 Å."}, "primitive_cell_Å": ["1.8049 -1.8049 0.0000", "-1.8049 0.0000 -1.8049", "1.8049 1.8049 0.0000"], "supercell_matrix": [[-3, 0, 3], [-3, 0, -3], [-3, -6, -3]], "nearest_image_Å": 10.8}, "run_times": ["r²SCAN relaxation in VASP, with core levels and a triplet's single point, 2 runs (215 to 216 atoms): 377 to 550 s each on 16 vCPUs (Intel Xeon).", "r²SCAN relaxation of the perfect cell in VASP, with core levels (216 atoms): 154 s on 16 vCPUs (AMD EPYC).", "r²SCAN single point in VASP, and its Bader charges in critic2, 3 runs (215 to 216 atoms): 168 to 247 s each on 16 vCPUs (AMD EPYC).", "r²SCAN single points without a core hole and with each, in VASP, from a semilocal warm-up, 3 runs (215 to 216 atoms): 181 to 682 s each on 16 vCPUs (AMD EPYC).", "HSE06 single point without a core hole, in VASP, from a semilocal warm-up, 3 runs (215 to 216 atoms): 555 to 667 s each on 16 vCPUs (AMD EPYC, Intel Xeon).", "HSE06 single point with a core hole, in VASP, from a semilocal warm-up, 5 runs (215 to 216 atoms): 319 to 847 s each on 16 vCPUs (AMD EPYC, Intel Xeon).", "PBEsol single points without a core hole and with each, in VASP, from a semilocal warm-up, 3 runs (215 to 216 atoms): 101 to 277 s each on 16 vCPUs (AMD EPYC).", "PBEsol single point without a core hole, in VASP, from a semilocal warm-up (216 atoms): 150 s on 16 vCPUs (AMD EPYC)."]}